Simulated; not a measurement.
{"formula": "C7H4BrN", "space_group": "P2_1/c", "property": "effective masses", "method": {"name": "r²SCAN+rVV10 without spin–orbit coupling or phonons, as the bare bands' conductivity masses, averaged over each edge's carriers at 300 K", "program": "The DFT code and BoltzTraP2 26.3.1"}, "notes": ["A carrier's mass is the harmonic mean over directions.", "The distance to the next band is the least at one k-point, among the states within 0.1 eV of the edge.", "A density-of-states mass gives the effective density of states at 300 K, and can lie under the conductivity mass where a band isn't parabolic.", "Coordinates of k are in the reciprocal axes of the conventional cell.", "The remaining notes are on the crystal's structure and ground state.", "In a crystal of molecules, the gap in r²SCAN+rVV10 was typically 35 to 45% narrower than by G₀W₀ in our tests."], "structure": {"cell": {"a": 3.828, "b": 10.081, "c": 16.318, "beta": 95.21}, "sites": [["C", "4e", 0.0215, 0.1355, 0.3396], ["C", "4e", 0.0775, 0.1943, 0.483], ["C", "4e", 0.092, 0.6857, 0.5349], ["C", "4e", 0.1332, 0.105, 0.4205], ["C", "4e", 0.1436, 0.7428, 0.6796], ["C", "4e", 0.199, 0.6542, 0.6158], ["C", "4e", 0.2517, 0.7114, 0.7629], ["H", "4e", 0.0631, 0.0668, 0.2905], ["H", "4e", 0.1391, 0.6172, 0.4861], ["H", "4e", 0.1671, 0.1721, 0.5465], ["H", "4e", 0.2649, 0.0114, 0.4338], ["N", "4e", 0.3391, 0.688, 0.8312], ["Br", "4e", 0.41, 0.0126, 0.1401]], "relaxed_in": "r²SCAN+rVV10", "starting_structure": "a measured one from the Crystallography Open Database"}, "values": {"electron_mass_mₑ": 3.8, "electron_masses_by_direction_mₑ": {"at 8° from [10−1]": 2.3, "at 21° from the normal to the bc plane": 5.2, "along b": 6.4}, "electron_density_of_states_mass_mₑ": 3.5, "effective_density_of_conduction_states_at_300_K_per_cm3": 1.7e+20, "conduction_bottom_at": "zone-boundary point k = (0.5, 0, 0)", "distance_to_the_next_conduction_band_eV": 0.0, "hole_mass_mₑ": 15, "hole_masses_by_direction_mₑ": {"at 8° from a": 9.5, "at 8° from the normal to the ab plane": 19, "along b": 28}, "hole_density_of_states_mass_mₑ": 14, "effective_density_of_valence_states_at_300_K_per_cm3": 1.3e+21, "valence_top_at": "near k = (0.34, 0.02, −0.1)", "distance_to_the_next_valence_band_eV": 0.0}, "ground_state": {"method": "r²SCAN+rVV10", "program": "dft", "energy_above_hull_meV_per_atom": 387, "magnetic_order": "none"}, "notes_on_the_results": {"notes": ["The remaining notes are on the crystal's structure and ground state.", "Its volume ends 5% smaller than in the measured structure from which it began. The calculation leaves out thermal and zero-point expansion."], "on_the_method": {"known_error": "We have no test on crystals of molecules or on bands as narrow as its electrons' and holes', whose masses depend strongly on the functional, and whose real carriers often hop as small polarons."}}, "run_times": {"this_property": ["r²SCAN+rVV10 single point with band energies, 7 runs (52 atoms, 20 k-points): from 5 s (bands at 1 k-point) to 69 s (bands at 320 k-points) on 16 vCPUs, summing to 3.9 min.", "BoltzTraP2, band interpolation and Boltzmann transport (52 atoms, 12 bands, 380 irreducible k-points): 11 s on 4 vCPUs (AMD EPYC).", "Together these used 63 vCPU-minutes."]}}